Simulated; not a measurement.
{"formula": "Ba3ZnIn4", "space_group": "Pmmn", "property": "relaxed structure and formation energy", "method": {"name": "r²SCAN", "program": "dft", "known_error": "On alloys and other crystals with few anions or none in our tests, it missed measured formation enthalpies by 0.05 eV per atom and volumes by 1.5% on average. Its competing phases and elements may have used any of our builds. Put on one zero, their energies agreed within 0.13 meV per atom in nine of ten, but about one magnetic run in fifty ended in another state."}, "notes": ["A learned potential took the relaxation's first steps, and DFT finished it. No distortion of lower symmetry was looked for, except any that an order of spins or orbitals brings, so the crystal may be unstable against one.", "The hull is built from a list of measured and predicted phases of these elements, in the same method. Most of those were relaxed by a learned potential and then loosely by DFT, which in a few left the potential's cell as it was.", "The states at the Fermi level are averaged over about 0.1 eV.", "A label such as Ba1 counts that element's sites, in the structure's order.", "The formation energy is relative to bcc Ba, hcp Zn and tetragonal In.", "Our list of phases has no other structure of this formula, so none was compared."], "values": {"formation_energy_eV_per_atom": -0.528, "energy_above_hull_meV_per_atom": 37, "cohesive_energy_eV_per_atom": 2.68, "band_gap_eV": 0.0, "states_at_fermi_level_per_eV_per_atom": 0.45, "unenhanced_sommerfeld_coefficient_mJ_per_K2_per_mol_of_atoms": 1.07, "density_g_per_cm3": 5.58, "volume_Å3_per_atom": 34.85, "magnetic_order": "none", "dimensions_of_bonding": 3, "is_polar": false, "nearest_neighbours_Å": {"Zn–In": 2.81, "Ba–Zn": 3.31}, "neighbours": {"Ba1": "2 Zn at 3.37 Å, 8 In (2 at 3.58, 2 at 3.71 and 4 at 3.86 Å) and 2 Ba at 4.04 Å", "Ba2": "1 Zn at 3.31 Å, 8 In at 3.62 to 3.88 Å and 3 Ba (1 at 4.04 and 2 at 4.08 Å)", "Zn": "4 In (2 at 2.81 and 2 at 2.83 Å) and 4 Ba (2 at 3.31 and 2 at 3.37 Å)", "In1": "1 Zn at 2.83 Å, 3 In (2 at 3.03 and 1 at 3.17 Å) and 6 Ba at 3.62 to 3.86 Å", "In2": "1 Zn at 2.81 Å, 4 In (2 at 3.03, 1 at 3.13 and 1 at 3.33 Å) and 6 Ba at 3.58 to 3.88 Å"}, "lowest_mixture_of_other_formulas": [{"formula": "BaIn2", "space_group": "Imma", "share_of_atoms": 0.45, "formation_energy_eV_per_atom": -0.655, "structure_is_from": "the Materials Project"}, {"formula": "BaIn", "space_group": "Cmcm", "share_of_atoms": 0.4, "formation_energy_eV_per_atom": -0.579, "structure_is_from": "the Materials Project"}, {"formula": "BaZn5", "space_group": "Cmcm", "share_of_atoms": 0.15, "formation_energy_eV_per_atom": -0.26, "structure_is_from": "the Materials Project"}], "energy_above_that_mixture_meV_per_atom": 37}, "structure": {"origin_choice": 2, "cell": {"a": 6.46, "b": 13.107, "c": 6.585}, "sites": [["Ba", "2a", 0.25, 0.25, 0.0285], ["Ba", "4e", 0.25, 0.5071, 0.6892], ["Zn", "2b", 0.25, 0.75, 0.8276], ["In", "4e", 0.25, 0.6291, 0.1831], ["In", "4f", 0.0077, 0.25, 0.517]], "relaxed_in": "r²SCAN", "before_relaxation": {"source": "a calculated one from the Alexandria database", "space_group": "Pmmn", "origin_choice": 2, "cell": {"a": 6.453, "b": 13.109, "c": 6.684}, "sites": [["Ba", "2a", 0.25, 0.25, 0.0322], ["Ba", "4e", 0.25, 0.507, 0.6885], ["Zn", "2b", 0.25, 0.75, 0.8316], ["In", "4e", 0.25, 0.624, 0.1803], ["In", "4f", 0.0069, 0.25, 0.5196]]}}, "notes_on_the_results": {"notes": ["No moments survive from a start with parallel spins."]}, "run_times": {"relaxation_and_ground_state": ["The learned potential PET-MAD, first guess at the structure, which DFT may not use (16 atoms): 18 s on 4 vCPUs (AMD EPYC).", "r²SCAN single point, 2 runs (16 atoms): 16 s (64 k-points, light settings) and 37 s (18 k-points, spin-polarised) on 4 vCPUs (AMD EPYC).", "r²SCAN single point, 2 runs (16 atoms): 16 s (180 k-points) and 18 s (64 k-points, spin-polarised, light settings) on 16 vCPUs (AMD EPYC).", "r²SCAN relaxation, 2 runs (16 atoms, 5 steps): 18 s (64 k-points) and 27 s (180 k-points) on 16 vCPUs (AMD EPYC).", "r²SCAN single point with band energies (16 atoms, 72 k-points, bands at 107 k-points): 31 s on 16 vCPUs (AMD EPYC).", "Together these used 34 vCPU-minutes."]}}